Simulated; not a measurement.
{"formula": "Sr3Ca7Au4", "space_group": "C2/m", "property": "plasma frequency and Fermi velocity", "method": {"name": "r²SCAN", "program": "The DFT code and BoltzTraP2 26.3.1", "known_error": "In our tests on 28 metals, its plasma frequencies missed the measured ones by 13% in the median and were mostly too high, most of all in the magnets Fe and FeSn, at 1.7 and 2.6 times the measured."}, "notes": ["BoltzTraP2 interpolated the bands from 2770 irreducible k-points. The sums over the Fermi surface are at 300 K, without spin–orbit coupling. The plasma frequency is Drude's, unscreened. All electrons are taken to have one mean free path λ, which isn't calculated. Correlations that make electrons heavier are left out."], "structure": {"cell": {"a": 19.24, "b": 4.641, "c": 12.214, "beta": 122.19}, "sites": [["Sr", "2a", 0, 0, 0], ["Sr", "4i", 0.3102, 0, 0.2965], ["Ca", "2c", 0, 0, 0.5], ["Ca", "4i", 0.1714, 0, 0.4247], ["Ca", "4i", 0.3151, 0, 0.9726], ["Ca", "4i", 0.4939, 0, 0.7335], ["Au", "4i", 0.1182, 0, 0.8249], ["Au", "4i", 0.3286, 0, 0.7298]], "relaxed_in": "r²SCAN", "starting_structure": "a calculated one from the Alexandria database"}, "values": {"plasma_frequency_eV": 2.41, "rms_fermi_velocity_1e5_m_per_s": 3.05, "resistivity_times_mean_free_path_1e-16_ohm_m2": 28.0, "lowest_plasma_frequency_eV": 1.93, "highest_plasma_frequency_eV": 2.72, "resistivity_times_mean_free_path_along_best_axis_1e-16_ohm_m2": 23.5, "resistivity_times_mean_free_path_along_worst_axis_1e-16_ohm_m2": 41.3}, "ground_state": {"method": "r²SCAN", "program": "dft", "energy_above_hull_meV_per_atom": 65, "magnetic_order": "none"}, "notes_on_the_results": {"notes": ["The plasma frequency is 2.72 eV along b, 2.51 at 14° from the normal to the ab plane and 1.93 at 14° from a, with a root mean square of 2.41. On their own k-mesh, these sums have 0.79 states per eV and atom at the Fermi level.", "The resistivity times λ is 23.5 × 10⁻¹⁶ Ω m² along b, 24.6 at 13° from the normal to the ab plane and 41.3 at 13° from a, with a harmonic mean of 28.0."]}, "run_times": {"this_property": ["r²SCAN single point with band energies, 11 runs (14 atoms, 108 k-points): from 18 s (bands at 58 k-points) to 3.4 min (bands at 923 k-points) on 16 vCPUs, summing to 14 min.", "BoltzTraP2, band interpolation and Boltzmann transport, 5 runs (14 atoms, 9 bands): from 2 s (119 irreducible k-points) to 34 s (2,770 irreducible k-points) on 4 vCPUs (Intel Xeon), summing to 47 s.", "Together these used 3.7 vCPU-hours."]}}